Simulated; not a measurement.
{"formula": "Sc2FeRhGa4", "space_group": "Amm2", "property": "magnetic ground state among collinear orders", "method": {"name": "r²SCAN", "program": "dft", "known_error": "On metals of V to Ni other than oxides and halides in our tests, it told rightly whether a magnet has a net moment or is an antiferromagnet in 82 of 96, made strong magnets' net moments 14% too large on average, and gave moments to 13 of 22 that have no magnetic order. Its competing phases and elements may have used any of our builds. Put on one zero, their energies agreed within 0.13 meV per atom in nine of ten, but about one magnetic run in fifty ended in another state."}, "notes": ["The moments are spins alone, and a site's is that within a sphere whose radius is about 0.4 of its atom's shortest bond.", "r²SCAN puts the magnetic metals Cr, Fe and Co too low in energy beside many of their compounds, so one that has been made can seem unstable, most of all where that element is among its competing phases.", "Plain r²SCAN's moments in the antiferromagnetic metals that we tested were about right where the measured ones are large, but 1 to 2 μB too high where those are about 2 μB or less. Plain r²SCAN also gives moments, small or large, to many metals that have no magnetic order."], "caution": "Some of these results are doubtful; see the notes after them.", "structure": {"cell": {"a": 6.309, "b": 4.194, "c": 9.851}, "sites": [["Sc", "2a", 0, 0, 0], ["Sc", "2b", 0.5, 0, 0.1628], ["Fe", "2a", 0, 0, 0.29], ["Rh", "2b", 0.5, 0, 0.8795], ["Ga", "4c", 0.1973, 0, 0.712], ["Ga", "4c", 0.2979, 0, 0.4533]], "relaxed_in": "r²SCAN", "starting_structure": "a calculated one from the Open Quantum Materials Database"}, "values": {"magnetic_order": "antiferromagnetic", "kind_of_order_is_decided_in_this_method": true, "net_moment_μB_per_formula_unit": 0.0, "site_moments_μB": {"Fe": [2.57, -2.57], "Rh": [0.12, -0.12]}, "list_of_orders": [{"order": "spins opposed in none of the Fe–Fe pairs at 4.13 Å, none at 5.33 Å and all at 6.43 Å", "energy_meV_per_magnetic_atom": -26}, {"order": "the ground state's order (spins opposed in all of the Fe–Fe pairs at 4.13 Å, half at 5.33 Å and none at 6.43 Å)", "energy_meV_per_magnetic_atom": -21}, {"order": "spins opposed in none of the Fe–Fe pairs at 4.13 Å, all at 5.33 Å and all at 6.43 Å", "energy_meV_per_magnetic_atom": -4.7}, {"order": "spins opposed in half of the Fe–Fe pairs at 4.13 Å, 1/4 at 5.33 Å and all at 6.43 Å", "energy_meV_per_magnetic_atom": -3.4}, {"order": "parallel spins", "energy_meV_per_magnetic_atom": 0}]}, "ground_state": {"method": "r²SCAN", "program": "dft", "energy_above_hull_meV_per_atom": 93}, "notes_on_the_results": {"notes": ["By their coarse meshes of k-points, the list's energies can be several meV off.", "Spins are opposed in all of the Fe–Fe pairs at 4.19 Å and in half at 5.35 Å. The spins form alternating (011) layers, 3.9 Å apart.", "This is the lowest state found from eight collinear starts. The list's distances and energies, per Fe, are from rougher runs with fewer k-points, on the structure relaxed from parallel spins. With the two compared states relaxed and with the full k-points, this state lies 39 meV per Fe below parallel spins. The order that is lowest in the list has no final run to set against this one, so the pattern of the opposed spins is in doubt. The list leaves out further states, from +2.6 up.", "In its magnetic order, a distortion strains the crystal by up to 1.3% and shifts atoms by up to 0.07 Å, which is averaged out in the structure that is given."]}}